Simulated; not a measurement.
{"formula": "Ba7Ge6", "space_group": "Pnma", "property": "Bader charges", "method": {"name": "r²SCAN, with Bader's analysis of the density", "program": "our DFT code", "known_error": "In our tests on over 100 crystals, our DFT code's and VASP's mean charges of an element differed by 0.01 e in the median, and by about 0.3 e at most, in perchlorates, where our DFT code's match a calculation with all the electrons."}, "notes": ["Sites are numbered by element in the order of the structure's list, and are given only where an element's atoms differ by 0.05 e or more.", "A Bader charge is not an oxidation state: in a salt it's usually smaller, and in an alloy it also counts how the atoms share the space.", "Our own script averages the atoms' charges, and gives any maximum of the density on a bond between two like atoms of a non-metal or metalloid to those atoms.", "Electrons between the atoms, as in an electride, count as an atom's unless the density has a maximum there."], "values": {"mean_charges_e": {"Ba": 1.16, "Ge": -1.35}, "charges_of_unlike_sites_e": {"Ba1": 1.09, "Ba2": 1.13, "Ba3": 1.19, "Ba4": 1.17, "Ge1": -1.45, "Ge2": -1.48, "Ge3": -1.03, "Ge4": -1.55}, "mean_basin_volumes_Å3": {"Ba": 31.8, "Ge": 39.2}}, "structure": {"cell": {"a": 8.187, "b": 24.761, "c": 9.043}, "sites": [["Ba", "4c", 0.215, 0.25, 0.0329], ["Ba", "8d", 0.0412, 0.1619, 0.6822], ["Ba", "8d", 0.1142, 0.6411, 0.8134], ["Ba", "8d", 0.1569, 0.5186, 0.1775], ["Ge", "4c", 0.1175, 0.25, 0.388], ["Ge", "4c", 0.3353, 0.25, 0.5828], ["Ge", "8d", 0.0064, 0.55, 0.5339], ["Ge", "8d", 0.216, 0.0951, 0.9759]], "relaxed_in": "r²SCAN", "starting_structure": "a calculated one from the Materials Project"}, "ground_state": {"method": "r²SCAN", "program": "our DFT code", "energy_above_hull_meV_per_atom": 10, "magnetic_order": "none"}, "run_times": {"this_property": ["Our DFT code, r²SCAN single point with Bader charges (52 atoms, 60 k-points): 2.2 min on 16 vCPUs (AMD EPYC)."]}}